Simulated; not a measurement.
{"series": "A metal's adatom takes a ligand from the terrace and desorbs (the metal and its face: Pt on Pt(111); the atoms of that element that it already has: 3; its other ligands, which are O atoms: 0; the atoms of that element on the cell's terrace: 4)", "what_changes": "the element that it takes", "about": "These values are gathered from the members' own records, and the series may have further members that aren't given here. A pair of members is compared in the methods that have both. The methods disagree on it if two put it in opposite orders, each by more than any stated margin, and it's otherwise too close to tell if one is within that margin. Signs are counted likewise. A percentage is null where the mean size is within the margin. Agreement between methods doesn't show that they're right.", "quantities": [{"quantity": "the barrier to the ligand's uptake, from the lowest earlier minimum, in eV"}, {"quantity": "the reaction energy of the ligand's uptake, to the lowest adsorbed product found, in eV", "methods_and_checks": ["Plane-wave PAW DFT on slabs in the DFT code, with no zero-point terms. A learned potential proposed the structures, r²SCAN+rVV10 converged them, and any other method is a single point on those. This sort of step hasn't been checked against measurements. In a related check of 14 measured bonds of H, O, Cl and I atoms to metals, r²SCAN+rVV10 overbound by a mean 12% (28% in the four with a halogen), where RPBE erred by 5%. RPBE has no dispersion term, so can put a state that dispersion binds, as it does a large adsorbed molecule, far too high. The methods' agreement is therefore also counted without it."]}, {"quantity": "the desorption energy of the lowest adsorbed product found, in eV", "methods_and_checks": ["Plane-wave PAW DFT on slabs in the DFT code, with no zero-point terms. A learned potential proposed the structures, r²SCAN+rVV10 converged them, and any other method is a single point on those. This sort of step hasn't been checked against measurements. In a related check of 14 measured bonds of H, O, Cl and I atoms to metals, r²SCAN+rVV10 overbound by a mean 12% (28% in the four with a halogen), where RPBE erred by 5%. RPBE has no dispersion term, so can put a state that dispersion binds, as it does a large adsorbed molecule, far too high. The methods' agreement is therefore also counted without it."], "agreement": {"margin": 0.03, "all methods but RPBE": {"on_each_pair's_order": {"agree": 1, "disagree": 0}}, "all methods": {"on_each_pair's_order": {"agree": 1, "disagree": 0}}, "rev-vdW-DF2 against r²SCAN+rVV10": {"on_each_pair's_order": {"agree": 1, "disagree": 0}, "mean_difference": -0.695, "mean_absolute_difference_as_percent_of_the_mean_size": 17.6}, "RPBE against r²SCAN+rVV10": {"on_each_pair's_order": {"agree": 1, "disagree": 0}, "mean_difference": -2.57, "mean_absolute_difference_as_percent_of_the_mean_size": 65.0}}}, {"quantity": "the reaction energy, to the product in the gas, in eV", "methods_and_checks": ["Plane-wave PAW DFT on slabs in the DFT code, with no zero-point terms. A learned potential proposed the structures, r²SCAN+rVV10 converged them, and any other method is a single point on those. This sort of step hasn't been checked against measurements. In a related check of 14 measured bonds of H, O, Cl and I atoms to metals, r²SCAN+rVV10 overbound by a mean 12% (28% in the four with a halogen), where RPBE erred by 5%. RPBE has no dispersion term, so can put a state that dispersion binds, as it does a large adsorbed molecule, far too high. The methods' agreement is therefore also counted without it."], "agreement": {"margin": 0.03, "all methods but RPBE": {"on_each_pair's_order": {"agree": 1, "disagree": 0}}, "all methods": {"on_each_pair's_order": {"agree": 1, "disagree": 0}}, "rev-vdW-DF2 against r²SCAN+rVV10": {"on_each_pair's_order": {"agree": 1, "disagree": 0}, "mean_difference": -0.67, "mean_absolute_difference_as_percent_of_the_mean_size": 17.8}, "RPBE against r²SCAN+rVV10": {"on_each_pair's_order": {"agree": 1, "disagree": 0}, "mean_difference": -2.38, "mean_absolute_difference_as_percent_of_the_mean_size": 63.2}}}]}